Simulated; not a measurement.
{"formula": "Ba4RhSbO8", "space_group": "Cmmm", "property": "point defect", "of": {"defect": "Si on Sb's site"}, "method": {"name": "r²SCAN supercell at one k-point, searched from several starting structures in PBEsol, corrected for its size, and set against HSE06's band edges", "program": "VASP 6.6.1, with our DFT code for the band edges and the permittivity, and pydefect 0.10.1 for the correction", "known_error": "Twenty-four acceptors' levels were 0.26 eV from measured ones on average, and mostly too deep; formation energies were 0.5 eV off for Schottky and Frenkel pairs, nearly all in halides, and a like calculation of neutral oxygen vacancies was 0.8 eV off."}, "notes": ["Charges from +1 to −1 were calculated, in a supercell of 84 atoms whose images lie 11.5 Å apart. There, at one mean-value k-point, away from Γ, VASP relaxed ten defect structures with PBEsol, and then, with r²SCAN, the best at each charge that the defect held. A relaxation stops, often at its first step in the second functional, once it is predicted to gain under 4 meV more in the first or 8 meV in the second, and that gain is counted. One that runs out of steps may have up to 50 meV left. The size correction (after Kumagai and Oba) uses a static permittivity of 12.8 to 15.8 by axis.", "O₂ is taken as no richer than at 1000 K and 1 bar, and all else is at 0 K.", "Only the nearest neighbours are listed, so longer bonds may be left out."], "caution": "Some of these results are doubtful; see the notes after them.", "structure": {"cell": {"a": 5.76, "b": 13.321, "c": 5.76}, "sites": [["Ba", "4i", 0, 0.3535, 0], ["Ba", "4j", 0, 0.144, 0.5], ["Rh", "2a", 0, 0, 0], ["Sb", "2c", 0.5, 0, 0.5], ["O", "4i", 0, 0.158, 0], ["O", "4j", 0, 0.3509, 0.5], ["O", "8o", 0.2535, 0, 0.2576]], "relaxed_in": "r²SCAN", "starting_structure": "a guess, made by putting other elements into another crystal's structure, and relaxing or resizing it with learned potentials"}, "values": {"host_band_gap_eV": 1.84, "stable_charges": [0, -1], "further_charges_may_be_stable": true, "transition_levels": [{"charges": "0/-1", "above_valence_band_eV": null, "below_conduction_band_eV": null}], "formation_energy_with_fermi_level_at_valence_band_top_eV": {"0": null, "-1": 3.83}, "formation_energy_with_fermi_level_in_mid_gap_eV": null, "growth_for_these_energies": {"favours_the_defect": "most", "chemical_potentials_from_elements_at_0_K_eV": {"Si": -8.61, "Sb": -3.74}, "in_equilibrium_with": ["solid Ba₅Sb₂O₁₀ (structure by analogy)", "solid Ba₅Rh₂O₉ (structure by analogy)", "solid Ba₉Rh₈O₂₄ from the Materials Project", "solid Ba₂SiO₄ from the Materials Project"]}, "unpaired_electrons": {"0": 1, "-1": 0}}, "ground_state": {"method": "r²SCAN", "program": "our DFT code", "energy_above_hull_meV_per_atom": 0, "magnetic_order": "none"}, "notes_on_the_results": {"notes": ["Aligned by the mean electrostatic potential, HSE06's valence-band top lies 0.99 eV below r²SCAN's, and its conduction-band bottom 0.44 eV above r²SCAN's, whose gap is 0.42 eV with the supercell's settings. These values leave out spin–orbit coupling, which narrows the ground state's gap by 0.02 eV. Unless it is said below, a deep level stays put while those edges move, so its depth changes by that edge's shift.", "It isn't clear whether one of its orbitals shifts with a band edge from r²SCAN to HSE06, which leaves its acceptor level (between 0.29 and 1.27 eV above the valence-band top) and its formation energy unsettled.", "At a charge of −1, it has 6 O at 1.78 to 1.90 Å, where Sb had 6 O at 1.99 Å. At a charge of 0, with one unpaired electron and 61% of the atoms' spin on two Rh, it has 4 O at 1.69 Å, where Sb had 6 O at 1.99 Å (of which 2 O are now 2.46 Å away), and lies 0.4 Å off the site.", "The following capture's numbers are only for information, and aren't settled, since the energy of one of its two charges isn't. At a charge of −1 the defect can capture a hole from the valence-band top, which frees 1.27 eV. Its luminescence isn't settled, since with the atoms held the charge of 0 didn't stay on the defect, so these numbers are only for information. The atoms then move, by 4.5 amu^½ Å in mass-weighted distance, and give 0.46 eV to phonons, so the emission peaks at 0.82 eV. Of that relaxation, 0.19 eV is the correction for the cell's size, mostly for the ions' polarisation beyond it. The motion and its forces are only those within the cell. By the forces that set off that motion, the phonons' mean energy is 30 meV, and so the Huang–Rhys factor is 15. That makes the band 0.27 eV wide at half its height in the cold, and 0.38 eV at 300 K. The two states' parabolas cross 0.37 eV up, which is the classical barrier to capture without light. Any error in HSE06's gap passes into these energies.", "This method has missed carriers that trap themselves on low-spin Co in its oxides, so it may miss one on Rh here, and a level near a band edge may in truth be deeper. Not every starting structure settled in the search for a distortion that traps a hole at a charge of −1, so a lower state at a charge of 0 may have been missed.", "These numbers aren't settled, and are only for information. With the Fermi level at the valence-band top, the formation energy came out at 2.56 eV at a charge of 0. Counted from the valence-band top, the runs put the level (0/−1) at 1.27 eV. In mid-gap the formation energy came out at 2.56 eV.", "With the Fermi level at the valence-band top, the formation energy is 3.79 eV at a charge of +1. By these runs that charge is never stable, and in a larger cell the defect may not keep it.", "The remaining notes are on the crystal's structure and ground state.", "In our tests on compounds of Rh, Ir, Pd, Pt or Au with oxygen or a halogen, so narrow a gap in r²SCAN was typically 45 to 65% narrower than HSE06's, which may itself be too wide."]}, "run_times": {"this_property": ["Our DFT code, r²SCAN single point (14 atoms, 48 k-points): 5 s on 4 vCPUs (AMD EPYC).", "Our DFT code, HSE06 single point with band energies (14 atoms, 90 k-points, bands at 4 k-points): 2.3 min on 16 vCPUs (Intel Xeon).", "Our DFT code, r²SCAN single point with band energies (14 atoms, 90 k-points, bands at 4 k-points): 10 s on 4 vCPUs (AMD EPYC).", "Our DFT code, r²SCAN DFPT Γ-point phonons, permittivity and Born charges with their ground state (14 atoms, 200 k-points, further k-points of its own for the field's response): 98 s on 16 vCPUs (AMD EPYC).", "pydefect, finite-size charge corrections, 10 runs: 2 to 5 s each on 4 vCPUs, summing to 23 s.", "Its runs, timed or not, include those on the perfect crystal, and any on an element, but not those behind its hull of competing phases."]}}